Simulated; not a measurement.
{"formula": "LiCrPO4", "space_group": "P2_1/m", "property": "magnetic ground state among collinear orders", "method": {"name": "r²SCAN+U (U = 1 eV on Cr)", "program": "dft", "known_error": "On oxides and halides with a U in our tests, it told rightly whether a magnet has a net moment or is an antiferromagnet in 158 of 184, missed measured ordered moments by 0.3 μB on average, and gave an order to 10 of 11 that really have none. Its competing phases and elements may have used any of our builds. Put on one zero, their energies agreed within 0.13 meV per atom in nine of ten, but about one magnetic run in fifty ended in another state."}, "notes": ["The moments are spins alone, and a site's is that within a sphere whose radius is about 0.4 of its atom's shortest bond.", "In our tests on oxides, the gap in r²SCAN with a U missed measured ones by 0.5 eV on average, and was about as often too wide as too narrow.", "With a U, an order of the d orbitals can distort a crystal far more than it really does."], "caution": "Some of these results are doubtful; see the notes after them.", "values": {"magnetic_order": "antiferromagnetic", "kind_of_order_is_decided_in_this_method": true, "net_moment_μB_per_formula_unit": 0.0, "site_moments_μB": {"Cr": [3.11, -3.11]}, "list_of_orders_from_another_structure_or_filling": [{"order": "the ground state's order (spins opposed in all of the Cr–Cr pairs at 3.12 Å and half at 4.98 Å)", "energy_meV_per_magnetic_atom": -47}, {"order": "spins opposed in all of the Cr–Cr pairs at 3.12 Å and all at 4.98 Å", "energy_meV_per_magnetic_atom": -46}, {"order": "spins opposed in all of the Cr–Cr pairs at 3.12 Å and none at 4.98 Å", "energy_meV_per_magnetic_atom": -43}, {"order": "spins opposed in half of the Cr–Cr pairs at 3.12 Å and half at 4.98 Å", "energy_meV_per_magnetic_atom": -25}, {"order": "parallel spins", "energy_meV_per_magnetic_atom": 0}]}, "structure": {"cell": {"a": 4.814, "b": 6.107, "c": 5.319, "beta": 110.18}, "sites": [["Li", "2e", 0.2995, 0.25, 0.639], ["Cr", "2a", 0, 0, 0], ["P", "2e", 0.6318, 0.25, 0.3274], ["O", "2e", 0.2836, 0.25, 0.1944], ["O", "2e", 0.6977, 0.25, 0.6296], ["O", "4f", 0.2435, 0.544, 0.7603]], "relaxed_in": "r²SCAN+U (U = 1 eV on Cr)", "starting_structure": "a calculated one from the Materials Project"}, "ground_state": {"method": "r²SCAN+U", "program": "dft", "energy_above_hull_meV_per_atom": 45}, "notes_on_the_results": {"notes": ["By their coarse meshes of k-points, the list's energies can be several meV off.", "The runs in the list of orders had another structure, spin state or filling of the orbitals than the ground state, so their energies don't measure the coupling of its spins.", "The crystal's relaxation began in space group Cmcm with 14 atoms in the primitive cell, and didn't keep that symmetry.", "Spins are opposed in all of the Cr–Cr pairs at 3.05 Å.", "This is the lowest state found from nine collinear starts. The list's distances and energies, per Cr, are from rougher runs with fewer k-points, on the structure to which parallel spins first relaxed. With the two compared states relaxed and with the full k-points, this state lies 57 meV per Cr below parallel spins. In rougher runs, whose k-points may differ, another magnetic order lies only 1.1 meV per Cr above the one that is given, and has a gap in r²SCAN+U that is about 0.4 eV narrower. The list leaves out further states, from −22 up.", "Parallel spins gain 69 meV per Cr by a distortion that changes the crystal's symmetry, to which an opposed order led, and the comparison allows for that.", "The electrons with a U may settle in several states, and this is the lowest that a search found in this cell. The orbitals with a U have less symmetry than the starting structure, and the atoms were free to follow."]}}